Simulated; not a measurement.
{"series": "on bare monoclinic WO₃(001): HY dissociates at a bond to H", "what_changes": "the molecule HY", "about": "These values are gathered from the members' own records, and the series may have further members that aren't given here. A pair of members is compared in the methods that have both. The methods disagree on it if two put it in opposite orders, each by more than any stated margin, and it's otherwise too close to tell if one is within that margin. Signs are counted likewise. A percentage is null where the mean size is within the margin. Agreement between methods doesn't show that they're right.", "quantities": [{"quantity": "the barrier from the lowest earlier minimum on the surface to the saddle, in eV", "methods_and_checks": ["Plane-wave PAW DFT on slabs in the DFT code, with no zero-point terms. A learned potential proposed the structures, r²SCAN+rVV10 converged them, and any other method is a single point on those. This sort of step missed our check against measurements. Against 2 measured activation energies of water's and methanol's sticking on Si(001), with zero-point terms added, r²SCAN+rVV10 was off by 0.45 eV on average (123% of their mean size), and too low in each. On the same structures the error was 0.27 eV (74%) in HSE06-D3(BJ), 0.33 eV (92%) in rev-vdW-DF2, 0.15 eV (40%) in RPBE. An apparent activation energy of sticking is only a rough measure of the saddle's energy from the gas. No precursor was checked. RPBE has no dispersion term, so can put a state that dispersion binds, as it does a large adsorbed molecule, far too high. The methods' agreement is therefore also counted without it."], "members": [{"member": "H₂", "note": "Its own record lists a doubt.", "r²SCAN+rVV10": 1.0, "HSE06-D3(BJ)": 1.18, "rev-vdW-DF2": 1.02, "RPBE": 1.32, "ωB97M-V": 1.25}, {"member": "H₂O", "note": "Its own record lists a doubt.", "r²SCAN+rVV10": 1.2, "HSE06-D3(BJ)": 1.25, "rev-vdW-DF2": 1.19, "RPBE": 1.27, "ωB97M-V": 1.18}, {"member": "H₂S", "r²SCAN+rVV10": 0.95, "HSE06-D3(BJ)": 1.1, "rev-vdW-DF2": 0.97}, {"member": "MeOH", "note": "Its own record lists a doubt. Its saddle is very loose, or another motion's.", "r²SCAN+rVV10": 1.12, "HSE06-D3(BJ)": 1.31, "rev-vdW-DF2": 1.15, "RPBE": 1.42, "ωB97M-V": 1.27}, {"member": "NH₃", "note": "Its own record lists a doubt. Its saddle is very loose, or another motion's.", "r²SCAN+rVV10": 1.97, "HSE06-D3(BJ)": 2.17, "rev-vdW-DF2": 1.96, "RPBE": 2.23}, {"member": "N₂H₄", "note": "Its own record lists a doubt. The program warned of one of its states in HSE06-D3(BJ).", "HSE06-D3(BJ)": 1.16, "rev-vdW-DF2": 1.0}]}, {"quantity": "the largest rise on the whole way from the reactants to the products, any desorption included, in eV", "methods_and_checks": ["Plane-wave PAW DFT on slabs in the DFT code, with no zero-point terms. A learned potential proposed the structures, r²SCAN+rVV10 converged them, and any other method is a single point on those. This sort of step missed our check against measurements. Against 2 measured activation energies of water's and methanol's sticking on Si(001), with zero-point terms added, r²SCAN+rVV10 was off by 0.45 eV on average (123% of their mean size), and too low in each. On the same structures the error was 0.27 eV (74%) in HSE06-D3(BJ), 0.33 eV (92%) in rev-vdW-DF2, 0.15 eV (40%) in RPBE. An apparent activation energy of sticking is only a rough measure of the saddle's energy from the gas. No precursor was checked. RPBE has no dispersion term, so can put a state that dispersion binds, as it does a large adsorbed molecule, far too high. The methods' agreement is therefore also counted without it."], "members": [{"member": "H₂", "note": "Its own record lists a doubt.", "r²SCAN+rVV10": 1.0, "HSE06-D3(BJ)": 1.22, "rev-vdW-DF2": 1.02, "RPBE": 1.44, "ωB97M-V": 1.25}, {"member": "H₂O", "note": "Its own record lists a doubt.", "r²SCAN+rVV10": 1.2, "HSE06-D3(BJ)": 1.33, "rev-vdW-DF2": 1.19, "RPBE": 1.33, "ωB97M-V": 1.18}, {"member": "H₂S", "r²SCAN+rVV10": 0.95, "HSE06-D3(BJ)": 1.1, "rev-vdW-DF2": 0.98, "RPBE": 1.14}, {"member": "MeOH", "note": "Its own record lists a doubt. Its saddle is very loose, or another motion's.", "r²SCAN+rVV10": 1.12, "HSE06-D3(BJ)": 1.31, "rev-vdW-DF2": 1.15, "RPBE": 1.42, "ωB97M-V": 1.27}, {"member": "NH₃", "note": "Its own record lists a doubt. Its saddle is very loose, or another motion's.", "r²SCAN+rVV10": 1.97, "HSE06-D3(BJ)": 2.17, "rev-vdW-DF2": 1.96, "RPBE": 2.23}, {"member": "N₂H₄", "note": "Its own record lists a doubt. The program warned of one of its states in HSE06-D3(BJ).", "HSE06-D3(BJ)": 1.16, "rev-vdW-DF2": 1.0, "RPBE": 1.07}]}, {"quantity": "the saddle's energy from the gas, in eV", "methods_and_checks": ["Plane-wave PAW DFT on slabs in the DFT code, with no zero-point terms. A learned potential proposed the structures, r²SCAN+rVV10 converged them, and any other method is a single point on those. This sort of step missed our check against measurements. Against 2 measured activation energies of water's and methanol's sticking on Si(001), with zero-point terms added, r²SCAN+rVV10 was off by 0.45 eV on average (123% of their mean size), and too low in each. On the same structures the error was 0.27 eV (74%) in HSE06-D3(BJ), 0.33 eV (92%) in rev-vdW-DF2, 0.15 eV (40%) in RPBE. An apparent activation energy of sticking is only a rough measure of the saddle's energy from the gas. No precursor was checked. RPBE has no dispersion term, so can put a state that dispersion binds, as it does a large adsorbed molecule, far too high. The methods' agreement is therefore also counted without it."], "members": [{"member": "H₂", "note": "Its own record lists a doubt.", "r²SCAN+rVV10": 0.82, "HSE06-D3(BJ)": 1.0, "rev-vdW-DF2": 0.89, "RPBE": 1.41, "ωB97M-V": 1.06}, {"member": "H₂O", "note": "Its own record lists a doubt.", "r²SCAN+rVV10": -0.04, "HSE06-D3(BJ)": 0.24, "rev-vdW-DF2": 0.13, "RPBE": 0.89, "ωB97M-V": 0.01}, {"member": "H₂S", "r²SCAN+rVV10": 0.07, "HSE06-D3(BJ)": 0.2, "rev-vdW-DF2": 0.2, "RPBE": 0.99}, {"member": "MeOH", "note": "Its own record lists a doubt. Its saddle is very loose, or another motion's.", "r²SCAN+rVV10": -0.24, "HSE06-D3(BJ)": 0.21, "rev-vdW-DF2": -0.04, "RPBE": 1.1, "ωB97M-V": -0.05}, {"member": "NH₃", "note": "Its own record lists a doubt. Its saddle is very loose, or another motion's.", "r²SCAN+rVV10": 0.4, "HSE06-D3(BJ)": 0.78, "rev-vdW-DF2": 0.55, "RPBE": 1.53}, {"member": "N₂H₄", "note": "Its own record lists a doubt. The program warned of one of its states in HSE06-D3(BJ).", "HSE06-D3(BJ)": -0.32, "rev-vdW-DF2": -0.5, "RPBE": 0.44}]}, {"quantity": "the adsorption energy, in eV", "methods_and_checks": ["Plane-wave PAW DFT on slabs in the DFT code, with no zero-point terms. A learned potential proposed the structures, r²SCAN+rVV10 converged them, and any other method is a single point on those. This sort of step missed our check against measurements. Against 2 measured activation energies of water's and methanol's sticking on Si(001), with zero-point terms added, r²SCAN+rVV10 was off by 0.45 eV on average (123% of their mean size), and too low in each. On the same structures the error was 0.27 eV (74%) in HSE06-D3(BJ), 0.33 eV (92%) in rev-vdW-DF2, 0.15 eV (40%) in RPBE. An apparent activation energy of sticking is only a rough measure of the saddle's energy from the gas. No precursor was checked. RPBE has no dispersion term, so can put a state that dispersion binds, as it does a large adsorbed molecule, far too high. The methods' agreement is therefore also counted without it."], "members": [{"member": "H₂", "note": "Its own record lists a doubt.", "r²SCAN+rVV10": -0.19, "HSE06-D3(BJ)": -0.18, "rev-vdW-DF2": -0.13, "RPBE": 0.09, "ωB97M-V": -0.19}, {"member": "H₂O", "note": "Its own record lists a doubt.", "r²SCAN+rVV10": -1.24, "HSE06-D3(BJ)": -1.01, "rev-vdW-DF2": -1.06, "RPBE": -0.38, "ωB97M-V": -1.17}, {"member": "H₂S", "r²SCAN+rVV10": -0.88, "HSE06-D3(BJ)": -0.91, "rev-vdW-DF2": -0.78, "RPBE": -0.1}, {"member": "MeOH", "note": "Its own record lists a doubt.", "r²SCAN+rVV10": -1.36, "HSE06-D3(BJ)": -1.1, "rev-vdW-DF2": -1.18, "RPBE": -0.32, "ωB97M-V": -1.32}, {"member": "NH₃", "note": "Its own record lists a doubt.", "r²SCAN+rVV10": -1.57, "HSE06-D3(BJ)": -1.39, "rev-vdW-DF2": -1.41, "RPBE": -0.7}, {"member": "N₂H₄", "note": "Its own record lists a doubt.", "r²SCAN+rVV10": -1.7, "HSE06-D3(BJ)": -1.48, "rev-vdW-DF2": -1.5, "RPBE": -0.6}], "agreement": {"margin": 0.03, "all methods but RPBE": {"on_each_member's_sign": {"agree": 6, "disagree": 0}, "on_each_pair's_order": {"agree": 15, "disagree": 0}}, "all methods": {"on_each_member's_sign": {"agree": 5, "disagree": 1}, "on_each_pair's_order": {"agree": 13, "disagree": 2}}, "HSE06-D3(BJ) against r²SCAN+rVV10": {"on_each_member's_sign": {"agree": 6, "disagree": 0}, "on_each_pair's_order": {"agree": 15, "disagree": 0}, "mean_difference": 0.145, "mean_absolute_difference_as_percent_of_the_mean_size": 13.4, "mean_absolute_difference_in_changes_between_members_as_percent_of_their_mean_size": 22.1}, "rev-vdW-DF2 against r²SCAN+rVV10": {"on_each_member's_sign": {"agree": 6, "disagree": 0}, "on_each_pair's_order": {"agree": 15, "disagree": 0}, "mean_difference": 0.147, "mean_absolute_difference_as_percent_of_the_mean_size": 12.7, "mean_absolute_difference_in_changes_between_members_as_percent_of_their_mean_size": 9.9}, "ωB97M-V against r²SCAN+rVV10": {"on_each_member's_sign": {"agree": 3, "disagree": 0}, "on_each_pair's_order": {"agree": 3, "disagree": 0}, "mean_difference": 0.0367, "mean_absolute_difference_as_percent_of_the_mean_size": 3.9, "mean_absolute_difference_in_changes_between_members_as_percent_of_their_mean_size": 6.0}, "RPBE against r²SCAN+rVV10": {"on_each_member's_sign": {"agree": 5, "disagree": 1}, "on_each_pair's_order": {"agree": 13, "disagree": 2}, "mean_difference": 0.822, "mean_absolute_difference_as_percent_of_the_mean_size": 71.0, "mean_absolute_difference_in_changes_between_members_as_percent_of_their_mean_size": 50.2}}}, {"quantity": "the reaction energy, in eV", "methods_and_checks": ["Plane-wave PAW DFT on slabs in the DFT code, with no zero-point terms. A learned potential proposed the structures, r²SCAN+rVV10 converged them, and any other method is a single point on those. This sort of step missed our check against measurements. Against 2 measured activation energies of water's and methanol's sticking on Si(001), with zero-point terms added, r²SCAN+rVV10 was off by 0.45 eV on average (123% of their mean size), and too low in each. On the same structures the error was 0.27 eV (74%) in HSE06-D3(BJ), 0.33 eV (92%) in rev-vdW-DF2, 0.15 eV (40%) in RPBE. An apparent activation energy of sticking is only a rough measure of the saddle's energy from the gas. No precursor was checked. RPBE has no dispersion term, so can put a state that dispersion binds, as it does a large adsorbed molecule, far too high. The methods' agreement is therefore also counted without it."], "members": [{"member": "H₂", "note": "Its own record lists a doubt. The program warned of one of its states in HSE06-D3(BJ).", "HSE06-D3(BJ)": -0.44, "rev-vdW-DF2": -0.41, "RPBE": 0.16}, {"member": "H₂O", "note": "Its own record lists a doubt.", "r²SCAN+rVV10": -0.36, "HSE06-D3(BJ)": 0.0, "rev-vdW-DF2": -0.12, "RPBE": 0.82, "ωB97M-V": -0.3}, {"member": "H₂S", "r²SCAN+rVV10": 0.06, "HSE06-D3(BJ)": 0.19, "rev-vdW-DF2": 0.21, "RPBE": 1.04}, {"member": "MeOH", "note": "Its own record lists a doubt.", "r²SCAN+rVV10": -0.52, "HSE06-D3(BJ)": -0.19, "rev-vdW-DF2": -0.3, "RPBE": 0.79, "ωB97M-V": -0.46}, {"member": "NH₃", "note": "Its own record lists a doubt.", "r²SCAN+rVV10": 0.05, "HSE06-D3(BJ)": 0.33, "rev-vdW-DF2": 0.24, "RPBE": 1.23}, {"member": "N₂H₄", "note": "Its own record lists a doubt. The program warned of one of its states in HSE06-D3(BJ), rev-vdW-DF2 and RPBE.", "HSE06-D3(BJ)": -0.7, "rev-vdW-DF2": -0.78, "RPBE": 0.29}]}]}